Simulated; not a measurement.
{"formula": "Ni3FeSn2(PO4)6", "space_group": "R3", "property": "plasma frequency and Fermi velocity", "method": {"name": "r²SCAN+U (U = 2.4 eV on Ni and 2.5 eV on Fe)", "program": "The DFT code and BoltzTraP2 26.3.1", "known_error": "In our tests on 28 metals, its plasma frequencies missed the measured ones by 13% in the median and were mostly too high, most of all in the magnets Fe and FeSn, at 1.7 and 2.6 times the measured."}, "notes": ["BoltzTraP2 interpolated the bands from 226 irreducible k-points. The sums over the Fermi surface are at 300 K, without spin–orbit coupling. The plasma frequency is Drude's, unscreened. All electrons are taken to have one mean free path λ, which isn't calculated. Correlations that make electrons heavier are left out.", "These figures depend on the U, and this method can leave a real Mott insulator metallic.", "These are the figures of the magnetic order that is given, and can change much with that order.", "The remaining notes are on the crystal's structure and ground state.", "r²SCAN+U can choose the wrong magnetic order, or give one to a crystal that really has none."], "caution": "The crystal's structure or ground state is in some doubt; see the notes after the results.", "values": {"plasma_frequency_eV": 0.4, "rms_fermi_velocity_1e5_m_per_s": 0.49, "resistivity_times_mean_free_path_1e-16_ohm_m2": 170, "lowest_plasma_frequency_eV": 0.38, "highest_plasma_frequency_eV": 0.41, "resistivity_times_mean_free_path_along_best_axis_1e-16_ohm_m2": 163, "resistivity_times_mean_free_path_along_worst_axis_1e-16_ohm_m2": 185, "spin_polarisation_of_current_percent": 100}, "structure": {"cell": {"a": 8.61, "c": 20.279}, "sites": [["Ni", "3a", 0, 0, 0], ["Ni", "3a", 0, 0, 0.2065], ["Ni", "3a", 0, 0, 0.4992], ["Fe", "3a", 0, 0, 0.7023], ["Sn", "3a", 0, 0, 0.3535], ["Sn", "3a", 0, 0, 0.8534], ["P", "9b", -0.0006, 0.7031, 0.1032], ["P", "9b", 0.0363, 0.3687, 0.2683], ["O", "9b", -0.0059, 0.8243, 0.4256], ["O", "9b", 0.0068, 0.1762, 0.2818], ["O", "9b", 0.0053, 0.8326, 0.7794], ["O", "9b", 0.0052, 0.7978, 0.1659], ["O", "9b", 0.0143, 0.2065, 0.6633], ["O", "9b", 0.1366, 0.679, 0.708], ["O", "9b", 0.1375, 0.4531, 0.2065], ["O", "9b", 0.1648, 0.4903, 0.5917]], "relaxed_in": "r²SCAN+U (U = 2.4 eV on Ni and 2.5 eV on Fe)", "starting_structure": "a calculated one from the Alexandria database"}, "ground_state": {"method": "r²SCAN+U", "program": "dft", "energy_above_hull_meV_per_atom": 110, "magnetic_order": "ferrimagnetic", "kind_of_order_is_decided_in_this_method": false}, "notes_on_the_results": {"notes": ["The plasma frequency is 0.41 eV in the ab plane and 0.38 along c, with a root mean square of 0.40.", "The resistivity times λ is 163 × 10⁻¹⁶ Ω m² in the ab plane and 185 along c, with a harmonic mean of 170.", "The mean plasma frequency is 0.40 eV for the majority spin and 0.01 eV for the minority spin, which add in squares. In these sums the two spins have 0.30 and 0.00 states per eV and atom. With one relaxation time, the current's spin polarisation is 100%, in favour of the majority spin.", "The remaining notes are on the crystal's structure and ground state.", "The magnetic order is undecided, since the lowest states are too close to rank with confidence.", "The Fe ions lie on a symmetry axis and, by a rough count from the net moment, may have their d level partly filled, and no run started from a Jahn–Teller distortion that alternates from ion to ion. So r²SCAN+U could have missed a gap that needs such a distortion, or an order of the orbitals or charges.", "The ground state's Fermi level lies less than 0.1 eV below a gap of about 2.4 eV, with 1 hole between them for every 36 atoms. A functional without exact exchange, or a high symmetry, can spread out a carrier that the real crystal traps.", "The crystal comes out as a metal with its U, which suits insulators: a U favours moments, and an order of charges or orbitals that would open a gap can be missed."]}, "run_times": {"this_property": ["r²SCAN+U single point with band energies, 5 runs (36 atoms, 6×6×6 k-mesh, spin-polarised): from 89 s (bands at 40 k-points) to 6.4 min (bands at 320 k-points) on 16 vCPUs (AMD EPYC), summing to 20 min.", "BoltzTraP2, band interpolation and Boltzmann transport, 3 runs (36 atoms, 14 bands): from 4 s (40 irreducible k-points) to 4 s (226 irreducible k-points) on 4 vCPUs (AMD EPYC), summing to 12 s.", "Together these used 5.4 vCPU-hours."]}}